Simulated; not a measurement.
{"formula": "SrCa2BiN", "space_group": "P4/mmm", "property": "point defect", "of": {"defect": "Bi vacancy"}, "method": {"name": "r²SCAN+rVV10 supercell at one k-point, searched from several starting structures in PBEsol, corrected for its size, and set against HSE06's band edges", "program": "VASP 6.6.1, with our DFT code for the band edges and the permittivity, and pydefect 0.10.1 for the correction", "known_error": "Seven anion vacancies' levels were 0.6 eV from measured ones on average; formation energies were 0.5 eV off for Schottky and Frenkel pairs, nearly all in halides, and a like calculation of neutral oxygen vacancies was 0.8 eV off."}, "notes": ["Charges from +3 to +1 were calculated, in a supercell of 50 atoms whose images lie 11.1 Å apart. There, at one mean-value k-point, away from Γ, VASP relaxed five defect structures with PBEsol, and then, with r²SCAN+rVV10, the best at each charge that the defect held. A relaxation stops, often at its first step in the second functional, once it is predicted to gain under 4 meV more in the first or 8 meV in the second, and that gain is counted. One that runs out of steps may have up to 50 meV left. The size correction (after Kumagai and Oba) uses a static permittivity of 24 to 31 by axis, from our DFT code's perturbation theory with r²SCAN. That functional gives this crystal a direct gap of only 0.51 eV, so the permittivity is a rough one, from a coarse k-mesh that avoids the points of high symmetry.", "N₂ is taken as no richer than at 1000 K and 1 bar, and all else is at 0 K.", "The remaining notes are on the crystal's structure and ground state.", "The ground state's two gaps alone don't show whether spin–orbit coupling has inverted the bands.", "Without spin–orbit coupling, the gap in r²SCAN+rVV10 of a compound of Pb, Bi or Po can be far wider than the real one, as it is in PbTe and Bi₂Te₃.", "With spin–orbit coupling a gap in r²SCAN+rVV10 is usually too narrow, unless the bands are inverted, so it needn't be nearer the real one than the gap without."], "caution": "Some of these results are doubtful; see the notes after them.", "values": {"host_band_gap_eV": 0.83, "stable_charges": [1, 0], "further_charges_may_be_stable": true, "transition_levels": [{"charges": "+1/0", "above_valence_band_eV": 0.82, "below_conduction_band_eV": 0.01, "kind": "shallow donor"}], "formation_energy_with_fermi_level_at_valence_band_top_eV": {"+1": 0.11, "0": 0.93}, "formation_energy_with_fermi_level_in_mid_gap_eV": 0.52, "growth_for_these_energies": {"favours_the_defect": "most", "chemical_potentials_from_elements_at_0_K_eV": {"Bi": -3.24}, "in_equilibrium_with": ["the phases into which the crystal would decompose, in its place", "elemental Sr", "solid Ca₃BiN from the Materials Project", "solid Sr₃BiN from the Materials Project", "solid Ca₂N from the Materials Project"]}, "opposite_growth": {"chemical_potentials_from_elements_at_0_K_eV": {"Bi": -1.09}, "in_equilibrium_with": ["the phases into which the crystal would decompose, in its place", "N₂ gas at 1000 K and 1 bar", "solid Sr₃BiN from the Materials Project", "solid Sr₄Bi₃ (structure by analogy)"], "adds_to_formation_energy_eV": 2.15}}, "structure": {"cell": {"a": 4.905, "c": 5.155}, "sites": [["Sr", "1a", 0, 0, 0], ["Ca", "2e", 0, 0.5, 0.5], ["Bi", "1c", 0.5, 0.5, 0], ["N", "1b", 0, 0, 0.5]], "relaxed_in": "r²SCAN+rVV10", "starting_structure": "a calculated one from the Alexandria database"}, "ground_state": {"method": "r²SCAN+rVV10", "program": "our DFT code", "energy_above_hull_meV_per_atom": 20, "magnetic_order": "none"}, "notes_on_the_results": {"notes": ["Aligned by the mean electrostatic potential, HSE06's valence-band top lies 0.32 eV below r²SCAN+rVV10's, and its conduction-band bottom 0.06 eV above r²SCAN+rVV10's, whose gap is 0.45 eV with the supercell's settings. These values leave out spin–orbit coupling, which narrows the ground state's gap by 0.30 eV. Unless it is said below, a deep level stays put while those edges move, so its depth changes by that edge's shift.", "The level (+1/0) is shallow: no supercell had that charge, and a hydrogen-like model with a calculated band mass of 0.23 free-electron masses binds it by under 0.01 eV. It isn't clear whether one of its orbitals shifts with a band edge from r²SCAN to HSE06, which leaves its level (+2/+1) unsettled.", "At a charge of +2, with one unpaired electron, its 4 nearest Sr (at first 3.47 Å away) move by under 0.05 Å on average, and its 8 nearest Ca (at first 3.56 Å away) move about 0.15 Å outwards. At a charge of +1, its 4 nearest Sr (at first 3.47 Å away) move about 0.05 Å inwards, and its 8 nearest Ca (at first 3.56 Å away) move about 0.1 Å outwards.", "These energies put the crystal 20 meV per atom above its competing phases of other formulas, which is within the functional's error, so it is taken as level with them, which narrows the chemical potentials' range or fixes them.", "No run was made at a charge of 0, so a deeper state there isn't ruled out. No run was made at a negative charge, since the search stops where PBEsol shows no level of the defect's own for more electrons, so such a state isn't ruled out.", "The energy at a charge of +2 turns on whether one of its orbitals shifts with a band edge from r²SCAN to HSE06, so neither that nor its levels are settled. Whether a charge more positive than +1 is stable isn't known, since that turns on an energy that this method can't give.", "These numbers aren't settled, and are only for information. With the Fermi level at the valence-band top, the formation energy came out at 1.08 eV at a charge of +3 and −0.01 eV at +2. Counted from the valence-band top, the runs put the level (+2/+1) at 0.12 eV."]}, "run_times": {"this_property": ["Our DFT code, r²SCAN single point, 2 runs (5 atoms): 6 s (5×5×5 k-mesh) and 8 s (320 k-points) on 4 vCPUs (AMD EPYC).", "Our DFT code, r²SCAN single point with band energies, 2 runs (5 atoms, 192 k-points): 6 s (bands at 3 k-points) and 10 s (bands at 113 k-points) on 4 vCPUs (AMD EPYC).", "Our DFT code, HSE06 single point (5 atoms, 128 k-points): 16 s on 16 vCPUs (Intel Xeon).", "Our DFT code, r²SCAN single point with band energies (5 atoms, 216 k-points, bands at 4 k-points): 5 s on 4 vCPUs (Intel Xeon).", "Our DFT code, r²SCAN DFPT permittivity and Born charges with their ground state (5 atoms, 5×5×5 k-mesh): 3.0 min on 4 vCPUs (Intel Xeon).", "Our DFT code, r²SCAN DFPT Γ-point phonons with their ground state (5 atoms, 5×5×5 k-mesh): 9.0 min on 4 vCPUs (Intel Xeon).", "pydefect, finite-size charge corrections, 8 runs: 2 to 3 s each on 4 vCPUs, summing to 17 s.", "Its runs, timed or not, include those on the perfect crystal, and any on an element, but not those behind its hull of competing phases."]}}